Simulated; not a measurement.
{"formula": "La2ZnSi", "space_group": "Imm2", "property": "orbital make-up of the electronic states", "method": {"name": "r²SCAN, with Löwdin's projections of the states", "program": "our DFT code", "known_error": "In our tests on 61 crystals, our DFT code and VASP agreed within 0.05 eV on a centre and 1 point on a share nine times in ten, but another choice of orbitals often changes a share by 10 to 60% of itself, and typically moves a centre by 0.1 eV, or by 0.3 for an early metal's d and 0.7 for a metal's p."}, "notes": ["Our DFT code projects the states on free atoms' orbitals, made orthogonal by Löwdin's method, and our own script averages over energy, so counts and shares are approximate.", "A shell's centre is the mean energy of the middle 80% of its filled states, over all its element's atoms, and its marks are the means around their 10% and 90% points. Its count includes its share of the bonds, so a formally empty shell has one too.", "In our tests against measurement (in arXiv:1505.05245 and arXiv:2007.11150), r²SCAN put the d states of Zn and Cd 1.6 to 3.2 eV too high.", "Energies are from the Fermi level, and states are counted down to −12 eV, or −17 for La 5d, Zn 3d and Si 3p. A shell may have gaps between its marks, so its centre is a mean and needn't be a level. Weight in a distant band can pull a mark far out, and the centre too.", "Densities of states are of both spins, and are converged to about 5%, except beside narrow peaks and in dips. Those at the Fermi level are averaged over about 0.1 eV, so beside a steep edge they take in its tail.", "The rest of the states lies in shells that aren't named, such as most elements' outer s, or in no orbital, as between the atoms. Most metals' empty p shells aren't projected on, so their neighbours' counts and shares take in part of that weight.", "The d shell of La is wide enough to take in part of the neighbours' states, so its weight in the filled states and at the Fermi level can be too high.", "The f shell of La is empty in the free atom, so its count is mixed in from other states, and its weight in the filled states and at the Fermi level depends much on the projection."], "structure": {"cell": {"a": 3.987, "b": 4.725, "c": 10.571}, "sites": [["La", "2a", 0, 0, 0], ["La", "2b", 0, 0.5, 0.2175], ["Zn", "2a", 0, 0, 0.4305], ["Si", "2b", 0, 0.5, 0.7852]], "relaxed_in": "r²SCAN", "starting_structure": "a calculated one from the Alexandria database"}, "values": {"filled_shells": {"La 5d": {"electrons_per_atom": 2.5, "centre_eV": -1.69, "lower_mark_eV": -5.8, "upper_mark_eV": -0.3}, "La 4f": {"electrons_per_atom": 0.2, "centre_eV": -1.2, "lower_mark_eV": -4.1, "upper_mark_eV": -0.2}, "Zn 3d": {"electrons_per_atom": 9.9, "centre_eV": -7.14, "lower_mark_eV": -7.4, "upper_mark_eV": -6.9}, "Si 3p": {"electrons_per_atom": 3.1, "centre_eV": -2.12, "lower_mark_eV": -4.7, "upper_mark_eV": -0.9}}, "states_at_the_fermi_level_per_eV_per_atom": 0.49, "mean_states_per_eV_per_atom_in_ranges_from_the_fermi_level": {"−1.5 to 0 eV": 0.75, "−0.3 to 0 eV": 0.67, "0 to 0.3 eV": 0.39, "0 to 1.5 eV": 0.78}, "shares_at_the_fermi_level_percent": {"La 5d": 62, "Si 3p": 11, "La 4f": 10, "Zn 3d": 1, "the rest": 16}, "states_at_the_fermi_level_per_eV_per_atom_of_its_element": {"La 5d": 0.61, "La 4f": 0.096, "Zn 3d": 0.011, "Si 3p": 0.22}}, "ground_state": {"method": "r²SCAN", "program": "our DFT code", "energy_above_hull_meV_per_atom": 61, "magnetic_order": "none"}, "notes_on_the_results": {"notes": ["Within 1.5 eV of the Fermi level the density of states, per eV and atom and averaged over about 0.1 eV, is highest (1.78) at the upper end of that range. Within 1.5 eV of the Fermi level it is lowest (0.34) at +0.30 eV.", "The remaining notes are on the crystal's structure and ground state.", "Another structure of this formula, one from Alexandria in space group P2_1/m, lies 47 meV per atom below the crystal."]}, "run_times": {"this_property": ["Our DFT code, r²SCAN single point with density of states (4 atoms, 10×10×10 k-mesh, 18×18×18 k-mesh for the density of states): 18 s on 16 vCPUs (AMD EPYC)."]}}